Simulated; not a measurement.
{"step": "dmap* → CH3CHCH2N(CH3)CH3* + O*", "abbreviations": {"dmap": "1-dimethylamino-2-propoxide, C5H12NO"}, "face": "θ-CuAl₂(001)", "about": "Part of a network of reactions for the thermal atomic layer deposition of CuAl2 on itself. The slab was cut from the crystal at rev-vdW-DF2's lattice (a = 6.044, c = 4.870 Å), and is 7.1 Å thick, with its lowest 55% of atoms held and Al outermost. In rev-vdW-DF2 it had the lowest surface energy of 29 endings of 9 low-index faces that aren't polar, each in its smallest cell, at chemical potentials midway between those of the film's equilibria with its two neighbouring solids. In rev-vdW-DF2's tests of this slab with Cl, CO and an adatom, a finer k-mesh than the energies' moved an energy of adsorption by up to 0.07 eV (5.8%), a wider cell (where the site was the same) by 0.02 eV (1.8%), and more held layers by 0.10 eV (8.0%), where the percentages are of those energies' mean size. The film is taken to be this form of the crystal, though it may grow in another, or be amorphous.", "method": "Plane-wave PAW DFT in our DFT code. rev-vdW-DF2 made the structures and vibrations, from starts that learned potentials proposed, and r²SCAN+rVV10, optB88-vdW and RPBE are single points on those structures. optB88-vdW is close kin to rev-vdW-DF2, so their agreement shows little, and RPBE has no dispersion, so it binds large fragments too weakly. A star marks what is adsorbed. Each fragment is alone in its cell on a clean face, where a film that grows is crowded and rough. Energies are electronic, with no zero-point energy unless they say so. The slab is Al64Cu24, with its lowest 48 atoms held, in a cell of 1.46 nm² by 25 Å, with a dipole correction. Its k-mesh is 3×3 for structures and 3×3 for energies, which are extrapolated from a Gaussian smearing of 0.2 eV. Each energy had a search for lower electronic states. rev-vdW-DF2's also tested for a magnet, and the other methods have spin only where it found one. Wavenumbers are with the slab held still, so by the reduced mass the stretch of a bond to one of its atoms is too low, by up to about half where that atom is much the lighter. Reactants and products are each at their lowest found, and apart, from runs that aren't among those timed here. Atoms count as bonded within 1.22 times the sum of their covalent radii plus 0.1 Å, and hollows of different stacking aren't told apart.", "search": "The learned potential PET-MAD began 18 scans and 40 guesses with the bonds half made, and refined the lowest, which it also tried at 24 other places. Another learned potential climbed from 32 copies of the lowest tops. DFT tried 4 of the lowest paths, and a lower one may exist. Moves between sites and conformers are taken to be faster than the step. One calculator jumped between all these structures, which is the likely cause of any warning on its trajectory's energy.", "known_errors": ["Against 15 barriers of small molecules on Ru, Rh, Ir and NiAl, derived from measurements (three are those of functionals that match molecular beams, one of them RPBE), the mean absolute error was 0.41 eV (46% of the mean size) in rev-vdW-DF2, 0.50 (55%) in r²SCAN+rVV10, 0.35 (39%) in optB88-vdW and 0.16 (18%) in RPBE. On average rev-vdW-DF2 put the 7 from the gas 0.56 eV (77%) too low, the 5 splittings on the surface 0.29 eV (31%) too low and the 3 recombinations 0.28 eV (22%) too high. In rev-vdW-DF2, 29 differences between them of over 0.2 eV (0.87 on average) were 58% off, and 86% had the right sign. So rev-vdW-DF2 missed our pass mark (0.2 eV and 25%, with differences under 50% off and 85% right in sign). RPBE met it. Trends between faces are barely tested. No measured case had a halogen, a precursor or a large ligand, or was on Mo or a silicide.", "A random 162 steps were searched again on PET-MAD alone, about three times as hard and from another seed. In rev-vdW-DF2 its top was over 0.1 eV lower (about 14% of a typical barrier) in 24, and that much higher in 11. Only 10 of the lower ones were converged saddles that lead to the products, and those were at most 0.5 eV lower.", "As a test of the program alone, VASP made r²SCAN+rVV10 single points on the same structures for 1099 steps of smaller fragments without spin. Its barriers differed from our DFT code's by a mean 0.004 eV (0.6% of their mean size), and by at most 0.03."], "outcome": "The top is a saddle that was converged on DFT's forces, with a negative curvature along its mode. DFT relaxations from its two sides gave the structures before and after it. Those could stop at 0.05 eV/Å, so either may be a shelf and no true minimum.", "top_above_the_reactants_eV": {"rev-vdW-DF2": 1.02, "r²SCAN+rVV10": 1.15, "optB88-vdW": 0.94, "RPBE": 1.02, "range": "0.21 eV, 20% of their mean size (0.21 eV without RPBE)"}, "reaction_energy_eV": {"rev-vdW-DF2": -1.3, "r²SCAN+rVV10": -1.19, "optB88-vdW": -1.41, "RPBE": -1.37, "range": "0.22 eV, 17% of their mean size (0.22 eV without RPBE)", "signs": "agree"}, "rates": {"about": "By transition-state theory, at kT/h over the highest in free energy of the top and the two sides, with no tunnelling, diffusion or count of equivalent paths. Where two fragments meet, a constant is per site, and is to be multiplied by both coverages. The adsorbate's atoms vibrate harmonically on a rigid slab, with imaginary modes and those under 50 cm⁻¹ raised to that, which understates the entropy of what is loosely bound.", "°C": [200, 300, 400], "forward": {"rev-vdW-DF2_zero_point_change_to_the_top_eV": -0.13, "rev-vdW-DF2_prefactor_over_the_top_at_300_°C_per_s": "2.0e+13", "log10_rate_constant_per_s": {"rev-vdW-DF2": [3.7, 5.5, 6.7], "r²SCAN+rVV10": [2.4, 4.3, 5.8], "optB88-vdW": [4.5, 6.2, 7.3], "RPBE": [3.8, 5.5, 6.8], "range": [2.1, 1.9, 1.5], "range_without_RPBE": [2.1, 1.9, 1.5]}}, "backward": {"rev-vdW-DF2_zero_point_change_to_the_top_eV": -0.05, "rev-vdW-DF2_prefactor_over_the_top_at_300_°C_per_s": "2.7e+13", "log10_rate_constant_per_s": {"rev-vdW-DF2": [-10.7, -6.5, -3.4], "r²SCAN+rVV10": [-11.0, -6.7, -3.6], "optB88-vdW": [-11.1, -6.7, -3.7], "RPBE": [-11.5, -7.1, -4.0], "range": [0.8, 0.6, 0.6], "range_without_RPBE": [0.4, 0.2, 0.3]}}}, "in_rev-vdW-DF2": {"apart": {"dmap*": "O to 2 Al; N to 1 Al", "CH3CHCH2N(CH3)CH3*": "C to 1 Al; N to 1 Al", "O*": "O to 3 Al"}, "along_the_path": {"before": {"eV_against_the_top_on_the_structures_mesh": -1.03, "parting_C5–O7_Å": 1.45, "bonded": "O to 2 Al; N to 1 Al"}, "top": {"eV_against_the_top_on_the_structures_mesh": 0.0, "parting_C5–O7_Å": 2.05, "bonded": "O to 3 Al; N to 1 Al"}, "after": {"eV_against_the_top_on_the_structures_mesh": -0.33, "parting_C5–O7_Å": 3.08, "bonded": "H to 1 Al; O to 3 Al; N to 1 Al"}}, "at_the_top": {"bonds_to_the_slab_Å": {"O7–Al(s)": [1.87, 1.92, 2.06], "N11–Al(s)": [2.19]}, "own_bonds_Å": {"C1–C5": 1.48, "C5–C8": 1.48, "C8–N11": 1.5, "N11–C12": 1.49, "N11–C16": 1.48}, "bader_charge_e": -1.57, "bader_charges_e": {"C1": 0.01, "C5": 0.07, "O7": -1.6, "C8": 0.28, "N11": -1.08, "C12": 0.28, "C16": 0.28}, "work_function_eV": {"clean": 4.06, "with_it": 3.05}, "moment_of_the_cell_μB": 0.46, "largest_move_of_a_slab_atom_Å": 0.68, "wavenumbers_cm-1": "325i 52 60 88 149 152 161 175 203 247 279 291 296 331 360 425 460 475 498 790 802 880 907 966 989 998 1068 1078 1135 1144 1173 1212 1241 1296 1345 1372 1383 1400 1411 1415 1425 1426 1432 1443 1451 2801 2863 2899 2907 2912 2920 2970 2990 2995 3020 3028 3069", "structure_Å": "C1 0.00 0.00 3.07; H2 -1.02 -0.02 2.65; H3 0.60 -0.78 2.57; H4 -0.10 -0.31 4.13; C5 0.62 1.34 2.97; H6 0.00 2.19 3.24; O7 0.68 1.86 0.98; C8 2.08 1.46 3.19; H9 2.60 0.59 2.75; H10 2.30 1.45 4.28; N11 2.71 2.69 2.62; C12 2.08 3.91 3.17; H13 2.65 4.79 2.84; H14 1.05 4.02 2.81; H15 2.08 3.88 4.28; C16 4.14 2.68 3.02; H17 4.63 3.58 2.62; H18 4.23 2.67 4.12; H19 4.63 1.79 2.59; Al(s) -0.69 3.15 0.15; Al(s) 0.27 0.49 -0.22; Al(s) 2.35 2.63 0.46"}}, "notes": ["The top's structure and vibrations were found without spin. Its single point has spin, which lowers it by 0.03 eV in rev-vdW-DF2."], "doubts": ["Some of these results are doubtful; see the notes after them."], "notes_on_the_results": {"doubts": ["The top has a force of 0.44 eV/Å in the run that gave its energy."]}, "run_times": ["a search for a fragment's poses with the learned potential PET-MAD (107 atoms): 994 s on 16 vCPUs (AMD EPYC).", "a search for a step's saddles with the learned potential PET-MAD (107 atoms): 1,089 s on 16 vCPUs (AMD EPYC).", "rev-vdW-DF2 search for a saddle and its ends in our DFT code, with the learned potential PET-MAD choosing the steps, 2 runs (107 atoms): 880 to 2,740 s each on 16 vCPUs (AMD EPYC).", "rev-vdW-DF2 relaxation of a slab in our DFT code (88 atoms): 45 s on 16 vCPUs (AMD EPYC).", "rev-vdW-DF2 single point on a slab in our DFT code, with a search for lower electronic states, 3 runs (88 to 107 atoms): 29 to 344 s each on 16 vCPUs (AMD EPYC).", "r²SCAN+rVV10 single point on a slab in our DFT code, with a search for lower electronic states (88 atoms): 112 s on 16 vCPUs (AMD EPYC).", "optB88-vdW single point on a slab in our DFT code, with a search for lower electronic states (88 atoms): 32 s on 16 vCPUs (AMD EPYC).", "RPBE single point on a slab in our DFT code, with a search for lower electronic states (88 atoms): 34 s on 16 vCPUs (AMD EPYC).", "searches for saddles and their ends with a learned potential, and not DFT (107 atoms): 31 s on one shared H100.", "r²SCAN+rVV10 single point on a slab in our DFT code, with a search for lower electronic states (107 atoms): 157 s on 32 vCPUs (AMD EPYC).", "optB88-vdW single point on a slab in our DFT code, with a search for lower electronic states (107 atoms): 104 s on 32 vCPUs (AMD EPYC).", "RPBE single point on a slab in our DFT code, with a search for lower electronic states (107 atoms): 90 s on 32 vCPUs (AMD EPYC).", "rev-vdW-DF2 force constants of an adsorbate by finite differences in our DFT code, 4 runs (107 atoms): 632 to 1,012 s each on 16 vCPUs (AMD EPYC, Intel Xeon)."]}